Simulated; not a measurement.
{"formula": "Na3PmTb2Te6", "space_group": "C2/m", "property": "band gap", "method": {"name": "HSE06, without phonons or spin–orbit coupling, but for the values that name the coupling", "program": "our DFT code", "known_error": "In our tests on six semiconductors with 4f electrons in the core, HSE06's gap was narrower than the measured one, mostly an edge of absorption, by 0.35 eV on average and by up to 0.6."}, "notes": ["HSE06's band edges were sought on its k-mesh, at points where the ground state's bands lie at or near their edges, and where its own levels pointed to a narrower gap. So a place that symmetry doesn't fix is usually taken from those bands, and is only rough.", "Real 4f levels can lie within the gap, and absorb light below it.", "Coordinates of k are in the reciprocal axes of the conventional cell.", "The remaining notes are on the crystal's structure and ground state.", "Pm and Tb are calculated as trivalent, with their 4f electrons held in the core, so those moments and levels are left out. Their PAW files are pslibrary's, regenerated with an added f projector that was set by agreement with VASP.", "The ground state's values with spin–orbit coupling are our DFT code's without it, plus the changes that VASP finds in r²SCAN, since our DFT code can't add it with our PAW files that hold 4f electrons in the core."], "caution": "The crystal's structure or ground state is in some doubt; see the notes after the results.", "structure": {"cell": {"a": 7.676, "b": 13.294, "c": 7.858, "beta": 109}, "sites": [["Na", "2a", 0, 0, 0], ["Na", "4g", 0, 0.3351, 0], ["Pm", "2d", 0, 0.5, 0.5], ["Tb", "4h", 0, 0.1669, 0.5], ["Te", "4i", 0.2408, 0, 0.738], ["Te", "8j", 0.2487, 0.3308, 0.7381]], "relaxed_in": "r²SCAN+rVV10", "starting_structure": "a calculated one from the Alexandria database"}, "values": {"band_gap_eV": 1.73, "gap_type": "indirect", "valence_top_at": "Γ", "conduction_bottom_at": "zone-boundary point k = (0, 1, 0)", "least_direct_gap_eV": 2.36, "least_direct_gap_at": "near k = (0.01, 0.8, −0.01)", "band_gap_with_spin_orbit_eV": 1.43, "least_direct_gap_with_spin_orbit_eV": 2.23}, "ground_state": {"method": "r²SCAN+rVV10", "program": "our DFT code", "energy_above_hull_meV_per_atom": 1, "band_gap_eV": 1.4, "band_gap_with_spin_orbit_eV": 1.1, "magnetic_order_without_4f_moments": "none"}, "notes_on_the_results": {"notes": ["The gap with spin–orbit coupling is HSE06's, less the 0.30 eV that the coupling takes from the gap in VASP's r²SCAN on this structure. That is only an estimate, and may be too wide, since VASP's band edges weren't searched for. The least direct gap with it is estimated in the same way. The coupling can't be added in our DFT code, since our PAW files with 4f electrons in the core are only scalar-relativistic.", "The remaining notes are on the crystal's structure and ground state.", "The ground state's band edges weren't searched for again with spin–orbit coupling, so its gap with that may be too wide."]}, "run_times": {"this_property": ["Our DFT code, HSE06 single point with band energies (12 atoms, 36 k-points, bands at 5 k-points): 4.4 min on 16 vCPUs (Intel Xeon)."]}}